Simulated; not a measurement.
{"formula": "SrCaRuO4", "space_group": "I4mm", "property": "magnetic moments under pressure", "method": {"name": "r²SCAN, from cells of slightly less and more volume with the shape and atoms relaxed, at 0 K", "program": "dft", "known_error": "In our tests of r²SCAN on three strongly magnetic metals, the net moment's fall with pressure was within 12% of the measured one in two of them, but three times too small in YFe₂, and in 29 crystals whose d ln m/d ln V was 1 or more, another meta-GGA found no magnetic order in half, and typically differed by a factor of two in the rest."}, "notes": ["The remaining notes are on the crystal's structure and ground state.", "Without a U, r²SCAN can turn an insulating oxide or halide with moments into a metal.", "r²SCAN can give a metal moments that are too large, or that the real one lacks, and can choose the wrong order."], "caution": "The crystal's structure or ground state is in some doubt; see the notes after the results.", "structure": {"cell": {"a": 3.862, "c": 12.347}, "sites": [["Sr", "2a", 0, 0, 0], ["Ca", "2a", 0, 0, 0.2934], ["Ru", "2a", 0, 0, 0.6478], ["O", "2a", 0, 0, 0.479], ["O", "2a", 0, 0, 0.8098], ["O", "4b", 0, 0.5, 0.1516]], "relaxed_in": "r²SCAN", "starting_structure": "a calculated one from the Alexandria database"}, "values": {"log_moment_slope_with_log_volume": 0.07, "hydrostatic_bulk_modulus_GPa": 153}, "ground_state": {"method": "r²SCAN", "program": "dft", "energy_above_hull_meV_per_atom": 61, "magnetic_order": "ferromagnetic", "kind_of_order_is_decided_in_this_method": false}, "notes_on_the_results": {"notes": ["With 2% less and more volume (steps of 0.02 in ln V), and the shape and atoms relaxed, in the same magnetic order, the pressure changes by +3.20 and −2.92 GPa, which is a bulk modulus of 153 GPa. Each 1% of volume changes a by 0.32% and c by 0.37%.", "The integral of the spin density's size, which is 0.29 μB per atom, changes by −0.14% when squeezed and by +0.15% when stretched, so d ln m/d ln V is 0.07. The net moment doesn't change.", "The remaining notes are on the crystal's structure and ground state.", "The magnetic order is undecided, since the lowest states are too close to rank with confidence.", "The Ru ions lie on a symmetry axis and, by a rough count from the net moment, may have their d level partly filled, and no run started from a Jahn–Teller distortion that alternates from ion to ion. So r²SCAN could have missed a gap that needs such a distortion, or an order of the orbitals or charges.", "The ground state leaves out spin–orbit coupling, which is strong on Ru, and can change or remove the moments, and with them the order and any gap."]}, "run_times": {"this_property": ["r²SCAN relaxation in a fixed cell, 7 runs (7 atoms, 972 k-points, spin-polarised): from 8 s (4 steps) to 38 s (3 steps) on 16 vCPUs, summing to 2.2 min."]}}